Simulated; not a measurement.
{"formula": "ZnInAlF6", "space_group": "Imma", "property": "Seebeck coefficient against doping and temperature", "of": {"carriers": "electrons"}, "method": {"name": "Boltzmann equation at a constant relaxation time, on r²SCAN's bands with spin–orbit coupling", "program": "The DFT code and BoltzTraP2 26.3.1", "known_error": "In our only tests with gaps over 1 eV in r²SCAN, on three oxides and TiCoSb, whose gaps reach 2.2 eV, it fell short of all 14 measured coefficients, typically by a third."}, "notes": ["BoltzTraP2 interpolated the bands from 129 k-points that symmetry leaves distinct, and misses further points near the edges by about 1 meV.", "Each mass is that of one parabolic band with as many electrons and the same conductivity or Seebeck coefficient.", "The values without an axis are for grains of all orientations side by side.", "While one sign of carrier conducts, the coefficient depends on how the relaxation time changes with energy, and not on its length. The second set of values has scattering in proportion to the density of states, which in doped crystals missed measurements by more, nearly always falling short, and sometimes had the wrong sign.", "The highest power factor is sought among the dopings of 10¹⁷ to 10²¹ per cm³ that give the coefficient the carriers' own sign, and leave the Fermi level within 0.5 eV of the gap.", "Doping only moves the Fermi level in the static crystal's bands, which is crude at 10²¹ per cm³. Phonon drag and polarons are left out, and whether the crystal can be so doped or so heated isn't calculated.", "The remaining notes are on the crystal's structure and ground state.", "The gap of a halide in r²SCAN is typically 25 to 35% too narrow, by our tests."], "values": {"net_doping_per_cm3": [1e+18, 1e+19, 1e+20, 1e+21], "seebeck_coefficient_microvolt_per_K": {"300 K": [-607, -410, -220, -84], "600 K": [-706, -508, -312, -133], "900 K": [-747, -549, -351, -158]}, "seebeck_coefficient_with_scattering_by_density_of_states_microvolt_per_K": {"300 K": [-541, -344, -157, -31], "600 K": [-639, -441, -247, -86], "900 K": [-700, -502, -306, -130]}, "seebeck_coefficient_by_axis_microvolt_per_K": {"a": {"300 K": [-606, -408, -219, -86], "600 K": [-708, -509, -314, -138], "900 K": [-752, -553, -356, -163]}, "b": {"300 K": [-601, -404, -213, -64], "600 K": [-686, -488, -292, -108], "900 K": [-726, -528, -330, -136]}, "c": {"300 K": [-619, -422, -234, -99], "600 K": [-723, -525, -329, -146], "900 K": [-758, -560, -362, -164]}}, "conductivity_over_relaxation_time_1e18_per_ohm_m_s": {"300 K": [0.018, 0.18, 1.7, 13], "600 K": [0.014, 0.14, 1.4, 12], "900 K": [0.011, 0.11, 1.1, 9.8]}, "conductivity_over_relaxation_time_by_axis_1e18_per_ohm_m_s": {"a": {"300 K": [0.029, 0.29, 2.8, 21], "600 K": [0.022, 0.22, 2.2, 19], "900 K": [0.018, 0.18, 1.8, 16]}, "b": {"300 K": [0.015, 0.15, 1.4, 9.8], "600 K": [0.01, 0.1, 1.0, 7.6], "900 K": [0.0076, 0.076, 0.74, 6.0]}, "c": {"300 K": [0.011, 0.11, 1.0, 9.4], "600 K": [0.0094, 0.093, 0.93, 8.6], "900 K": [0.0081, 0.081, 0.8, 7.3]}}, "fermi_level_above_the_conduction_band_bottom_eV": {"300 K": [-0.12, -0.06, 0.01, 0.12], "600 K": [-0.3, -0.18, -0.06, 0.09], "900 K": [-0.51, -0.33, -0.15, 0.06]}, "conductivity_mass_in_electron_masses": {"300 K": [1.6, 1.6, 1.6, 2.1], "600 K": [2.0, 2.0, 2.1, 2.4], "900 K": [2.5, 2.5, 2.5, 2.9]}, "seebeck_mass_in_electron_masses": {"300 K": [2.4, 2.4, 2.5, 2.9], "600 K": [2.6, 2.6, 2.6, 2.6], "900 K": [2.4, 2.4, 2.4, 2.2]}, "highest_power_factor_over_relaxation_time_1e10_W_per_m_K2_s": {"300 K": 10, "600 K": 22, "900 K": 25}, "doping_at_that_power_factor_per_cm3": {"300 K": 3e+20, "600 K": 6e+20, "900 K": 7e+20}, "seebeck_coefficient_at_that_power_factor_microvolt_per_K": {"300 K": -136, "600 K": -166, "900 K": -187}, "gap_of_these_bands_eV": 4.3}, "structure": {"cell": {"a": 7.051, "b": 7.157, "c": 10.034}, "sites": [["Zn", "4a", 0, 0, 0], ["In", "4e", 0, 0.25, 0.6594], ["Al", "4c", 0.25, 0.25, 0.25], ["F", "4e", 0, 0.25, 0.2958], ["F", "4e", 0, 0.25, 0.9063], ["F", "16j", 0.2085, 0.0708, 0.1286]], "relaxed_in": "r²SCAN", "starting_structure": "a calculated one from the Alexandria database"}, "ground_state": {"method": "r²SCAN", "program": "dft", "energy_above_hull_meV_per_atom": 15, "magnetic_order": "none"}, "notes_on_the_results": {"notes": ["The bands have a gap of 4.30 eV, against a gap of 4.33 eV without spin–orbit coupling.", "Within 0.3 eV of their bottom, the conduction bands have minima at a point near k = (0.74, 0, 0.01) (2 valleys). Here k is in the reciprocal axes of the conventional cell. Valleys with a barrier of under 15 meV between them count as one."]}, "run_times": {"this_property": ["r²SCAN+SOC single point with band energies, 3 runs (18 atoms, 48 k-points): from 6 s (bands at 5 k-points) to 51 s (bands at 127 k-points) on 16 vCPUs, summing to 79 s.", "BoltzTraP2, band interpolation and Boltzmann transport (18 atoms, 6 bands, 129 irreducible k-points): 4 s on 4 vCPUs (AMD EPYC).", "BoltzTraP2, band interpolation and search for valleys (18 atoms, 6 bands, 129 irreducible k-points): 2 s on 4 vCPUs (AMD EPYC).", "Together these used 21 vCPU-minutes."]}}